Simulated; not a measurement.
{"formula": "Ba2NiPaO6", "space_group": "Fm-3m", "property": "optical response and colour of a metal", "method": {"name": "r²SCAN+U (U = 2.4 eV on Ni)", "program": "dft", "known_error": "In our tests on 21 metals, its reflectance near 633 nm missed the measured one by 4 percentage points in the median, but by 19 to 28 in copper, TiN and AuAl₂, and in an earlier test by 38 in VN."}, "notes": ["The spectrum is that of independent particles, without local fields or spin–orbit coupling. The free electrons' damping isn't calculated, but taken as 0.1 eV. The transitions between bands are smeared by 0.1 eV, and their lifetimes, which would smooth peaks and dips, are left out.", "A reflectance is a flat surface's at normal incidence, and the colour is that of its mirror reflection in daylight. They and ε are means over polarisations. The film is free-standing and has that mean ε, and the sunlight is AM1.5G. The sphere is far smaller than the wavelength, and a value for a range is a mean over photon energy. The dip is the lowest clear local minimum from 390 to 750 nm, and its place is only rough.", "These are the figures of the magnetic order that is given, and can change much with that order. The plasma energy and colour can be far off if the moments are false. Correlation, which makes the electrons of a narrow f band heavier, is left out, so the real plasma energies are probably lower. r²SCAN+U misplaces the f levels of Pa, so the transitions from or to them are unreliable.", "The lowest plasmon is taken as the first energy at which ε₁ rises through zero with an ε₂ under 2, or under 5 if that zero is sharp. The strongest peak of energy loss can lie far higher.", "The remaining notes are on the crystal's structure and ground state.", "Few compounds of Pa have been made, so a missing competing phase is likelier than usual.", "r²SCAN+U can choose the wrong magnetic order, or give one to a crystal that really has none."], "caution": "The crystal's structure or ground state is in some doubt; see the notes after the results.", "structure": {"cell": {"a": 8.342}, "sites": [["Ba", "8c", 0.25, 0.25, 0.25], ["Ni", "4a", 0, 0, 0], ["Pa", "4b", 0.5, 0.5, 0.5], ["O", "24e", 0.2429, 0, 0]], "relaxed_in": "r²SCAN+U (U = 2.4 eV on Ni)", "starting_structure": "a calculated one from the Alexandria database"}, "values": {"unscreened_plasma_energy_of_free_electrons_eV": 2.32, "lowest_plasmon_eV": 1.31, "interband_onset_eV": null, "width_of_clear_window_above_plasmon_eV": 0.0, "reflectance_percent": {"450 nm": 12, "550 nm": 9, "633 nm": 5, "650 nm": 4}, "permittivity_at_633_nm": {"ε1": 2.4, "ε2": 0.37}, "dip_in_reflectance": {"wavelength_nm": 700, "reflectance_percent": 4}, "interband_ε2": {"0.5 eV": 11, "0.75 eV": 3.6, "1 eV": 1.2, "1.25 eV": 1.2, "1.5 eV": 0.92, "2 eV": 0.24, "3 eV": 0.4, "5 eV": 3.9}, "colour_CIELAB": {"L*": 34, "a*": -4, "b*": -10, "C*": 11}, "sunlight_absorbed_by_an_opaque_piece_percent": 78, "daylight_through_a_10_nm_film_percent": 95, "absorption_of_a_small_sphere_in_water_um2_per_um3": {"400 to 700 nm": 1.9, "700 to 1350 nm": 19}, "mean_interband_ε2_from_800_to_2500_nm": 2.6}, "ground_state": {"method": "r²SCAN+U", "program": "dft", "energy_above_hull_meV_per_atom": 20, "magnetic_order": "ferromagnetic"}, "notes_on_the_results": {"notes": ["With the transitions between bands, the lowest plasmon lies at 1.31 eV, where the mean ε₁ rises through zero and ε₂, with the free electrons' part, is 1.4.", "Up to 8 eV, the mean ε₂ of the transitions between bands has local peaks of 0.47 at 3.2 eV, 3.4 at 4.2 eV, 3.8 at 5.1 eV and 3.6 at 6.1 eV. It is already over 1 at 0.3 eV, the lowest energy that is looked at, so no onset is given. But it falls under 1 higher up. Counting only energies below 5 eV, it stays there longest from 1.40 eV, and that stretch ends at 3.96 eV. It is over 1 at the plasmon, so no clear window, in which it would stay under 1, opens there.", "Between 0.5 and 5 eV, a small sphere of it in water absorbs with its most prominent peak at 0.99 eV, where its cross-section for each volume is 59 μm² per μm³ and ε is −3.2 + 1.7i. The sphere's plasmon needs ε₁ near −3.5 and a small ε₂.", "The remaining notes are on the crystal's structure and ground state.", "The crystal comes out as a metal with its U, which suits insulators: a U favours moments, and an order of charges or orbitals that would open a gap can be missed."]}, "run_times": {"this_property": ["r²SCAN+U single point with independent-particle optics (10 atoms, 864 k-points, 72 empty bands, k·p interpolation between the k-points, spin-polarised): 48 min on 4 vCPUs (Intel Xeon)."]}}